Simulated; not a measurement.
{"formula": "Rb4Mg3VF12", "space_group": "Im-3m", "property": "relaxed structure and formation energy", "method": {"name": "r²SCAN+U (U = 1 eV on V)", "program": "dft", "known_error": "On oxides and halides with a U in our tests, it missed measured formation enthalpies by 0.03 eV per atom and volumes by 1% on average. Its competing phases and elements may have used any of our builds. Put on one zero, their energies agreed within 0.13 meV per atom in nine of ten, but about one magnetic run in fifty ended in another state."}, "notes": ["A learned potential took the relaxation's first steps, and DFT finished it. No distortion of lower symmetry was looked for, except any that an order of spins or orbitals brings, so the crystal may be unstable against one.", "The hull is built from a list of measured and predicted phases of these elements, in the same method. Most of those were relaxed by a learned potential and then loosely by DFT, which in a few left the potential's cell as it was.", "The energies of the metals with a U, and of O₂, F₂ and Cl₂, each have a shift that is fitted to measured formation enthalpies.", "In our tests on fluorides of Cr and Co, the method favoured the metal's higher valence by about 0.2 eV per metal atom, which bears on the energy above the hull.", "A label such as F1 counts that element's sites, in the structure's order.", "The formation energy is relative to bcc Rb, hcp Mg, V's fitted energy and F₂'s fitted energy.", "Our list of phases has no other structure of this formula, so none was compared.", "In our tests on five chlorides and bromides, the gap in r²SCAN with a U was up to 1.5 eV too narrow. We have tested no fluoride, whose gap may be several eV too narrow.", "r²SCAN+U can choose the wrong magnetic order, or give one to a crystal that really has none."], "caution": "Some of these results are doubtful; see the notes after them.", "values": {"formation_energy_eV_per_atom": -3.434, "energy_above_hull_meV_per_atom": 1, "band_gap_eV": 3.64, "density_g_per_cm3": 4.21, "volume_Å3_per_atom": 13.69, "magnetic_order": "ferromagnetic", "kind_of_order_is_decided_in_this_method": false, "net_moment_μB_per_formula_unit": 3.0, "dimensions_of_bonding": 3, "is_polar": false, "nearest_neighbours_Å": {"Mg–F": 1.99, "V–F": 2.1, "Rb–F": 2.89}, "neighbours": {"Rb": "12 F at 2.89 Å [RbF₁₂ cuboctahedron]", "Mg": "6 F (2 at 1.99 and 4 at 2.05 Å) [MgF₆ octahedron]", "V": "6 F at 2.10 Å [VF₆ octahedron]", "F1": "2 Mg at 2.05 Å (180° apart) and 4 Rb at 2.89 Å", "F2": "1 Mg at 1.99 Å, 1 V at 2.10 Å and 4 Rb at 2.89 Å"}, "shortest_distances_of_other_pairs_Å": {"Rb–Mg": 3.54, "Rb–V": 3.54}, "lowest_mixture_of_other_formulas": [{"formula": "Rb3Mg2VF9", "space_group": "P-3m1", "share_of_atoms": 0.75, "formation_energy_eV_per_atom": -3.396, "structure_is_from": "Alexandria"}, {"formula": "RbMgF3", "space_group": "Pm-3m", "share_of_atoms": 0.25, "formation_energy_eV_per_atom": -3.554, "structure_is_from": "the Materials Project"}], "energy_above_that_mixture_meV_per_atom": 1}, "structure": {"cell": {"a": 8.18}, "sites": [["Rb", "8c", 0.25, 0.25, 0.25], ["Mg", "6b", 0, 0.5, 0.5], ["V", "2a", 0, 0, 0], ["F", "12d", 0.25, 0, 0.5], ["F", "12e", 0.2566, 0, 0]], "relaxed_in": "r²SCAN+U (U = 1 eV on V)", "before_relaxation": {"source": "a calculated one from the Alexandria database", "space_group": "Im-3m", "cell": {"a": 8.321}, "sites": [["Rb", "8c", 0.25, 0.25, 0.25], ["Mg", "6b", 0, 0.5, 0.5], ["V", "2a", 0, 0, 0], ["F", "12d", 0.25, 0, 0.5], ["F", "12e", 0.2571, 0, 0]]}}, "notes_on_the_results": {"notes": ["Through its 6 F, Mg shares corners with 4 Mg (Mg–F–Mg 180°) and 2 V. Through its 6 F, V shares corners with 6 Mg. That count leaves out Rb.", "The relaxed crystal is itself among the listed phases, one from Alexandria.", "The magnetic order is undecided, since the lowest states are too close to rank with confidence. The spins lie 7.1 Å or more apart and hardly couple, so they would be paramagnetic at all but the lowest temperatures.", "The gap depends on the order: in r²SCAN+U and on the same k-points, another state, with opposed spins and no net moment, has a gap that is 0.09 eV wider.", "Occupations of the d shells' natural orbitals, out of 1 for each spin, with U = 1 eV on V: V, majority 1.00 × 3, 0.11 × 2 and minority 0.09 × 2, 0.04 × 3.", "Whether the band gap is direct is left open, since the calculated cell is nearly 4 copies of a smaller one, whose bands it folds together."]}, "run_times": {"relaxation_and_ground_state": ["The learned potential PET-OMat, first guess at the structure, which DFT may not use (20 atoms): 13 s on 4 vCPUs (AMD EPYC).", "r²SCAN+U single point, 5 runs (spin-polarised): from 13 s (20 atoms, 32 k-points, light settings) to 33 s (40 atoms, 16 k-points, light settings) on 4 vCPUs, summing to 98 s.", "r²SCAN+U single point (40 atoms, 108 k-points, spin-polarised): 15 s on 16 vCPUs (Intel Xeon).", "r²SCAN+U relaxation (20 atoms, 32 k-points, spin-polarised, 5 steps): 14 s on 4 vCPUs (AMD EPYC).", "r²SCAN+U single point (20 atoms, 32 k-points, light settings): 16 s on 4 vCPUs (Intel Xeon).", "r²SCAN+U single point with band energies, 2 runs (20 atoms, 6×6×6 k-mesh, spin-polarised): 8 s (bands at 4 k-points) and 17 s (bands at 19 k-points) on 16 vCPUs (Intel Xeon).", "Together these used 20 vCPU-minutes."]}}